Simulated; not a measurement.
{"material": "P6₃/mmc AuSn(10-11) on Ccce AuSn₄(010)", "family": "joints between two conductors", "design": {"substrate": "AuSn4", "film": "AuSn", "fit": 1}, "method": "One abrupt interface between two stoichiometric slabs in vacuum, at 0 K, with the film strained to the substrate. Indices are on the axes of each space group's standard setting. Each crystal was relaxed beforehand in r²SCAN+rVV10 in VASP. The learned potential PET-MAD ranked its faces and endings, and with D3 chose the arrangement, and but for magnetic metals and some other magnets set the film's thinning and inner displacements and each slab's far face, which DFT holds as they are. r²SCAN+rVV10 in our DFT code (PAW, 480 eV, dipole correction) relaxed up to 6 Å on each side of the interface, and the same atoms of each slab alone, for up to three pairs of endings. The values are those of the pair with the highest work of separation less the cost of its two cuts, which is the potential's less what the bare slabs gain in DFT. That pair's bare film is then compared, by its shape, with a table, made once beforehand, of the substrates that this library's calculations relaxed for the same cut of its face. Here the most like of them lies clearly above the lowest in a cell that tiles this one, of those with no more paired anions. So the film is also started from that lowest slab, strained to fit, and relaxed and run in the same way as the search's. It ends 0.12 J/m² lower, so the work of separation, the film's bare levels and the contact potential are that film's.", "check_against_measurements": {"summary": "The works were compared with published values for 30 pairs. The 6 pairs of solid elements, whose values rest on estimated surface energies, were 0.27 J/m² off (root mean square), but the 24 of a metal on a carbide, nitride or boride, mostly measured as liquid drops and then raised by 28% (the median by which the solid metals' calculated surface energies exceed their liquids' measured surface tensions), were 1.3 J/m² too high on average, and their differences hardly beat predicting none (1.15 against 1.26 J/m²). The work functions of 41 faces, nearly all of elements, were 0.31 eV off, and 0.11 eV too low on average. Works between other compounds, and the distance, are unchecked. About a fifth of the library was added after this comparison: most of its magnets, ordered alloys and semimetals, every crystal of over 24 atoms, and those with Pr, Nd or a noble gas.", "properties": {"work of separation": {"bar": "missed, with an error in a change of 1.18 J/m², against a bar of 0.45 and 1.44 for predicting no change", "least_change_taken_as_resolved": "1.45 J/m²"}, "contact potential": {"bar": "missed, with an error in a change of 0.41 eV, against a bar of 0.30 and 0.82 for predicting no change", "least_change_taken_as_resolved": "0.45 eV"}}}, "warnings": ["Nothing tests how far the two crystals would react in time, or whether this interface could be grown. Other faces, endings or oxygen contents can give very different values."], "caution": "Some of these results are doubtful; see the notes after them.", "substrate": {"formula": "AuSn4", "space_group": "Ccce", "lattice_lengths_A": [6.533, 11.803, 6.516], "face": "(010)", "cells_in_the_ending": 1, "outer_planes_before_relaxing": "Au, Sn₄ at 1.5 Å (the cut goes through a plane of Au₂, and leaves it partly filled, with Au)", "on_the_relaxed_bare_face": "each element's outermost atom lies at a depth of 0.0 Å for Au and 0.4 Å for Sn", "bare_work_function_eV": 4.35}, "film": {"formula": "AuSn", "space_group": "P6_3/mmc", "lattice_lengths_A": [4.334, 4.334, 5.586], "face": "(10-11)", "cells_in_the_ending": 1, "outer_planes_before_relaxing": "Au, AuSn at 1.4 Å, Sn at 1.8 Å", "on_the_relaxed_bare_face": "each element's outermost atom lies at a depth of 0.0 Å for Sn and 0.7 Å for Au", "note": "The lattice lengths are the unstrained crystal's, and the bare levels the strained film's.", "bare_work_function_eV": 4.34}, "fit": "3 cells of AuSn(10-11) on 2 of AuSn₄(010), with [01-1-1] along [101], in 85.1 Å² and 88 atoms; the film is strained by +0.2% and −2.9% in the plane and +2.1% along its normal", "values": {"work_of_separation_J_per_m2": 1.16, "shortest_distance_across_A": 2.74, "contact_potential_eV": -0.01}, "standard_errors": {}, "definitions": {"work_of_separation_J_per_m2": "The energy to part the interface into two relaxed slabs, with the film still strained.", "shortest_distance_across_A": "The shortest distance between an atom of the substrate and one of the film.", "contact_potential_eV": "The film's work function less the substrate's, on the bare faces that join."}, "search": ["the learned potential PET-MAD, with D3's dispersion, relaxed 32 placings of 2 pairs of endings, and has a work of separation of 1.31 J/m² for this one, against its own bare slabs", "AuSn₄ ends, before relaxing and in one cell of its face, in Au, Sn₄ at 1.5 Å (the cut goes through a plane of Au₂, and leaves it partly filled, with Au)", "AuSn ends, before relaxing and in one cell of its face, in Au, AuSn at 1.4 Å, Sn at 1.8 Å"], "other_endings": ["with AuSn ending in AuSn, Sn at 0.5 Å, Au at 1.8 Å, the search's own cells rank 0.27 J/m² behind in the same DFT, and that pair was taken no further"], "bonding": "shortest distance across 2.74 Å (Au–Sn, the film's atom first); contacts within 1.17 times their covalent radii and 0.7 Å of both atoms' shortest: Au–Sn 12.9 per nm² at 2.74–3.02 Å, Sn–Au 3.5 per nm² at 2.82–2.99 Å, Au–Au 3.5 per nm² at 2.85–2.87 Å", "structure": {"cell_A": [[6.516, 6.533, 0.0], [-6.516, 6.533, 0.0], [0.0, 0.0, 35.84]], "symbols": "Au Sn Sn Sn Sn Sn Sn Sn Sn Au Au Sn Sn Sn Sn Sn Sn Sn Sn Au Au Sn Sn Sn Sn Sn Sn Sn Sn Au Au Sn Sn Sn Sn Sn Sn Sn Sn Au Sn Au Sn Au Sn Au Sn Au Sn Au Sn Au Sn Au Sn Au Sn Au Sn Au Sn Au Sn Au Sn Au Sn Au Sn Au Sn Au Sn Au Sn Au Sn Au Sn Au Sn Au Sn Au Sn Au Sn Au", "substrate_atoms": 40, "positions_from_the_learned_potential_A": [[-0.0, 13.06, 6.72], [-1.82, 11.2, 7.16], [1.81, 1.85, 7.16], [-1.86, 8.36, 7.1], [1.85, 4.7, 7.1], [5.44, 5.46, 9.97], [1.08, 1.08, 9.96], [-2.18, 8.73, 10.0], [2.18, 4.35, 10.0], [-0.0, 3.27, 11.52], [-3.26, 6.53, 11.52], [-1.05, 7.59, 13.04], [1.07, 5.44, 13.11], [4.31, 4.35, 13.04], [-4.36, 8.68, 13.06], [-0.96, 8.7, 15.75], [0.97, 4.35, 15.87], [4.52, 5.6, 15.77], [-4.34, 7.52, 15.8], [-3.2, 9.73, 16.84], [-0.0, 6.52, 6.72], [-1.82, 4.67, 7.16], [1.81, 8.38, 7.16], [4.66, 8.36, 7.1], [-4.66, 4.7, 7.1], [-1.07, 5.46, 9.97], [1.08, 7.62, 9.96], [-2.18, 2.19, 10.0], [-4.34, 4.35, 10.0], [-0.0, 9.8, 11.52], [3.26, 6.53, 11.52], [-1.1, 1.13, 13.21], [1.06, 11.98, 13.12], [-2.19, 4.35, 13.1], [2.2, 8.69, 13.06], [-1.13, 2.25, 16.13], [1.03, 10.89, 15.92], [-2.25, 5.45, 15.87], [2.17, 7.74, 15.94], [-3.37, 3.42, 17.37], [-3.57, 4.34, 29.12], [0.78, 8.98, 28.78], [2.96, 7.38, 28.74], [0.77, 11.5, 27.35], [0.77, 9.09, 25.94], [2.94, 7.31, 25.77], [0.77, 5.5, 25.56], [2.94, 9.6, 24.15], [2.94, 7.1, 22.88], [-3.57, 5.39, 22.59], [0.79, 10.17, 22.3], [0.69, 7.71, 21.07], [-3.6, 5.21, 19.62], [0.73, 10.14, 19.38], [2.88, 8.06, 19.4], [-6.41, 6.53, 17.34], [0.78, 4.34, 29.12], [-1.39, 2.45, 28.78], [0.78, 0.85, 28.74], [-1.4, 4.97, 27.35], [-1.4, 2.56, 25.94], [0.77, 0.78, 25.77], [5.12, 5.5, 25.56], [0.77, 3.07, 24.15], [-5.71, 7.16, 22.78], [0.77, 5.36, 22.59], [-1.42, 3.59, 22.36], [5.11, 7.64, 21.08], [0.57, 5.25, 19.7], [-1.45, 3.5, 19.5], [0.75, 1.73, 19.32], [-0.15, 6.53, 17.26], [-1.4, 10.87, 29.12], [-3.56, 8.98, 28.78], [-1.39, 7.38, 28.74], [2.94, 4.97, 27.35], [-3.57, 9.09, 25.94], [-1.4, 7.31, 25.77], [-3.57, 5.5, 25.56], [-1.4, 9.6, 24.15], [-1.42, 7.15, 22.83], [5.12, 5.34, 22.58], [2.95, 3.53, 22.37], [-3.45, 7.63, 20.85], [5.13, 5.34, 19.45], [2.9, 3.6, 19.62], [-1.35, 8.31, 19.04], [2.66, 5.77, 17.87]], "relaxed_positions_A": [[-0.0, 13.06, 6.72], [-1.82, 11.2, 7.16], [1.81, 1.85, 7.16], [-1.86, 8.36, 7.1], [1.85, 4.7, 7.1], [5.44, 5.46, 9.97], [1.08, 1.08, 9.96], [-2.18, 8.73, 10.0], [2.18, 4.35, 10.0], [0.0, 3.27, 11.52], [-3.26, 6.53, 11.52], [-1.04, 7.58, 13.02], [1.11, 5.43, 13.13], [4.34, 4.36, 13.06], [-4.34, 8.68, 13.05], [-0.93, 8.71, 15.76], [1.06, 4.26, 15.91], [4.57, 5.55, 15.88], [-4.27, 7.56, 15.83], [-3.12, 9.71, 17.03], [-0.0, 6.52, 6.72], [-1.82, 4.67, 7.16], [1.81, 8.38, 7.16], [4.66, 8.36, 7.1], [-4.66, 4.7, 7.1], [-1.07, 5.46, 9.97], [1.08, 7.62, 9.96], [-2.18, 2.19, 10.0], [-4.34, 4.35, 10.0], [0.0, 9.8, 11.52], [3.26, 6.53, 11.52], [-1.08, 1.13, 13.15], [1.06, 11.99, 13.08], [-2.19, 4.33, 13.07], [2.17, 8.69, 13.05], [-1.08, 2.16, 16.08], [1.1, 10.88, 15.88], [-2.17, 5.44, 15.84], [2.24, 7.69, 15.96], [-3.27, 3.4, 17.33], [-3.6, 4.35, 29.22], [0.75, 8.99, 28.88], [2.92, 7.4, 28.84], [0.73, 11.52, 27.45], [0.74, 9.1, 26.04], [2.91, 7.32, 25.87], [0.74, 5.51, 25.66], [2.91, 9.62, 24.25], [2.9, 7.15, 22.94], [-3.59, 5.38, 22.61], [0.76, 10.14, 22.46], [0.66, 7.68, 21.13], [-3.84, 5.3, 19.46], [0.6, 10.09, 19.66], [2.81, 8.09, 19.41], [-6.29, 6.49, 17.4], [0.74, 4.35, 29.22], [-1.42, 2.46, 28.88], [0.75, 0.86, 28.84], [-1.44, 4.98, 27.45], [-1.44, 2.57, 26.04], [0.74, 0.79, 25.87], [5.08, 5.51, 25.66], [0.73, 3.09, 24.25], [-5.75, 7.18, 22.84], [0.74, 5.37, 22.66], [-1.46, 3.57, 22.47], [5.04, 7.62, 21.12], [0.41, 5.27, 19.69], [-1.66, 3.55, 19.67], [0.62, 1.78, 19.38], [-0.06, 6.53, 17.21], [-1.43, 10.88, 29.22], [-3.6, 8.99, 28.88], [-1.42, 7.4, 28.84], [2.91, 4.98, 27.45], [-3.61, 9.1, 26.04], [-1.44, 7.32, 25.87], [-3.61, 5.51, 25.66], [-1.44, 9.62, 24.25], [-1.46, 7.18, 22.89], [5.08, 5.36, 22.67], [2.92, 3.5, 22.51], [-3.52, 7.62, 20.92], [5.07, 5.34, 19.46], [2.75, 3.61, 19.79], [-1.46, 8.25, 19.05], [2.65, 5.74, 18.02]], "largest_force_eV_per_A": 0.036}, "notes_on_the_results": {"warnings": ["The joined cell has rearranged, moving an atom of Au in AuSn by 1.8 Å, and another search could end elsewhere.", "Alone, the slab of AuSn has rearranged, moving an atom of Sn by 2.8 Å. Its bare levels are that slab's, and the work is measured against it.", "The joined cell is the search's own, and wasn't started again from the lower bare film, so it may not be the lowest. A lower one would have a higher work, and could have another line-up and dipole.", "The comparison with measurements had each search's own bare slabs and joined cell, so it doesn't test a work that is found this way."]}, "run_times": ["structure search with the learned potential PET-MAD and D3 (88 atoms): 237 s on 16 vCPUs (AMD EPYC).", "r²SCAN+rVV10 relaxation of a slab in our DFT code, 5 runs (40 to 88 atoms): 48 to 211 s each on 16 vCPUs (AMD EPYC, Intel Xeon).", "r²SCAN+rVV10 single point of a slab in our DFT code, 5 runs (40 to 88 atoms): 46 to 481 s each on 16 vCPUs (AMD EPYC, Intel Xeon).", "r²SCAN+rVV10 relaxation of the film that starts from the table's slab in our DFT code (48 atoms): 62 s on 16 vCPUs (Intel Xeon).", "r²SCAN+rVV10 single point of the film that starts from the table's slab in our DFT code (48 atoms): 88 s on 16 vCPUs (Intel Xeon)."]}